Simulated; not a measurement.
{"formula": "Ba2RhCu3Sb4", "space_group": "P-4m2", "property": "relaxed structure and formation energy", "method": {"name": "r²SCAN", "program": "dft", "known_error": "On compounds other than oxides and halides in our tests, it missed measured formation enthalpies by 0.06 eV per atom and volumes by 1.6% on average. Its competing phases and elements may have used any of our builds. Put on one zero, their energies agreed within 0.13 meV per atom in nine of ten, but about one magnetic run in fifty ended in another state."}, "notes": ["A learned potential took the relaxation's first steps, and DFT finished it. No distortion of lower symmetry was looked for, except any that an order of spins or orbitals brings, so the crystal may be unstable against one.", "The values with spin–orbit coupling rest on a further run, with no atom moved. All the others leave it out.", "The hull is built from a list of measured and predicted phases of these elements, in the same method. Most of those were relaxed by a learned potential and then loosely by DFT, which in a few left the potential's cell as it was.", "In our tests the cohesive energies of 22 transition metals missed by 0.4 eV per atom on average, and a compound carries its elements' errors in proportion.", "The states at the Fermi level are averaged over about 0.1 eV.", "A label such as Cu1 counts that element's sites, in the structure's order.", "The formation energy is relative to bcc Ba, fcc Rh, fcc Cu and rhombohedral Sb.", "Our list of phases has no other structure of this formula, so none was compared."], "values": {"formation_energy_eV_per_atom": -0.563, "energy_above_hull_meV_per_atom": 93, "cohesive_energy_eV_per_atom": 3.7, "band_gap_eV": 0.0, "states_at_fermi_level_per_eV_per_atom": 0.36, "unenhanced_sommerfeld_coefficient_mJ_per_K2_per_mol_of_atoms": 0.85, "density_g_per_cm3": 7.42, "volume_Å3_per_atom": 23.61, "magnetic_order": "none", "formation_energy_with_spin_orbit_eV_per_atom": -0.562, "band_gap_with_spin_orbit_eV": 0.0, "states_at_fermi_level_with_spin_orbit_per_eV_per_atom": 0.36, "dimensions_of_bonding": 3, "is_polar": false, "nearest_neighbours_Å": {"Cu–Sb": 2.68, "Rh–Sb": 2.68, "Ba–Rh": 3.49}, "neighbours": {"Ba": "2 Rh at 3.49 Å, 6 Cu (2 at 3.49 and 4 at 3.62 Å) and 9 Sb (4 at 3.59, 4 at 3.60 and 1 at 3.83 Å)", "Rh": "4 Sb at 2.68 Å, 4 Cu at 3.34 Å and 4 Ba at 3.49 Å", "Cu1": "4 Sb at 2.68 Å, 4 Rh at 3.34 Å and 4 Ba at 3.49 Å", "Cu2": "5 Sb (1 at 2.70 and 4 at 2.71 Å) and 4 Ba at 3.62 Å", "Sb1 and Sb2": "4 Cu at 2.71 Å, 4 Sb at 3.34 Å and 4 Ba at 3.60 Å", "Sb3": "2 Rh at 2.68 Å, 3 Cu (2 at 2.68 and 1 at 2.70 Å) and 5 Ba (4 at 3.59 and 1 at 3.83 Å)"}, "lowest_mixture_of_other_formulas": [{"formula": "BaCuSb", "space_group": "P6_3/mmc", "share_of_atoms": 0.6, "formation_energy_eV_per_atom": -0.841, "structure_is_from": "the Materials Project"}, {"formula": "RhSb2", "space_group": "P2_1/c", "share_of_atoms": 0.3, "formation_energy_eV_per_atom": -0.505, "structure_is_from": "the Materials Project"}, {"formula": "Cu", "share_of_atoms": 0.1}], "energy_above_that_mixture_meV_per_atom": 93}, "structure": {"cell": {"a": 4.727, "c": 10.568}, "sites": [["Ba", "2g", 0, 0.5, 0.2429], ["Rh", "1a", 0, 0, 0], ["Cu", "1b", 0.5, 0.5, 0], ["Cu", "2g", 0, 0.5, 0.6252], ["Sb", "1c", 0.5, 0.5, 0.5], ["Sb", "1d", 0, 0, 0.5], ["Sb", "2g", 0, 0.5, 0.8804]], "relaxed_in": "r²SCAN", "before_relaxation": {"source": "a calculated one from the Alexandria database", "space_group": "P-4m2", "cell": {"a": 4.765, "c": 10.637}, "sites": [["Ba", "2g", 0, 0.5, 0.2433], ["Rh", "1a", 0, 0, 0], ["Cu", "1b", 0.5, 0.5, 0], ["Cu", "2g", 0, 0.5, 0.6264], ["Sb", "1c", 0.5, 0.5, 0.5], ["Sb", "1d", 0, 0, 0.5], ["Sb", "2g", 0, 0.5, 0.8807]]}}, "notes_on_the_results": {"notes": ["No lower state came from starting with parallel or opposed spins."]}, "run_times": {"relaxation_and_ground_state": ["The learned potential PET-MAD, first guess at the structure, which DFT may not use (10 atoms): 10 s on 4 vCPUs (Intel Xeon).", "r²SCAN single point, 8 runs: from 9 s (10 atoms, 128 k-points, light settings) to 1.8 min (20 atoms, 64 k-points, spin-polarised, light settings) on 4 vCPUs (AMD EPYC), summing to 5.5 min.", "r²SCAN single point (20 atoms, 64 k-points, spin-polarised, light settings): 17 s on 16 vCPUs (AMD EPYC).", "r²SCAN relaxation (10 atoms, 192 k-points, 5 steps): 14 s on 16 vCPUs (Intel Xeon).", "r²SCAN single point with band energies (10 atoms, 196 k-points, bands at 121 k-points): 18 s on 16 vCPUs (AMD EPYC).", "r²SCAN single point with density of states (10 atoms, 72 k-points, 576-point k-mesh for the density of states): 28 s on 4 vCPUs (AMD EPYC).", "r²SCAN+SOC single point with density of states (10 atoms, 72 k-points, 576-point k-mesh for the density of states): 33 s on 16 vCPUs (AMD EPYC).", "Together these used 46 vCPU-minutes."]}}